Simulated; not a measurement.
{"formula": "MnRhPtZn", "space_group": "F-43m", "property": "magnetic ground state among collinear orders", "method": {"name": "r²SCAN", "program": "dft", "known_error": "On metals of V to Ni other than oxides and halides in our tests, it told rightly whether a magnet has a net moment or is an antiferromagnet in 82 of 96, made strong magnets' net moments 14% too large on average, and gave moments to 13 of 22 that have no magnetic order. Its competing phases and elements may have used any of our builds. Put on one zero, their energies agreed within 0.13 meV per atom in nine of ten, but about one magnetic run in fifty ended in another state."}, "notes": ["The moments are spins alone, and a site's is that within a sphere whose radius is about 0.4 of its atom's shortest bond.", "The values with spin–orbit coupling rest on a further run, with no atom moved and the spins started along c. All the others leave it out.", "Plain r²SCAN's moments in the antiferromagnetic metals that we tested were about right where the measured ones are large, but 1 to 2 μB too high where those are about 2 μB or less. Plain r²SCAN also gives moments, small or large, to many metals that have no magnetic order."], "caution": "Some of these results are doubtful; see the notes after them.", "structure": {"cell": {"a": 6.074}, "sites": [["Mn", "4a", 0, 0, 0], ["Rh", "4c", 0.25, 0.25, 0.25], ["Pt", "4d", 0.75, 0.75, 0.75], ["Zn", "4b", 0.5, 0.5, 0.5]], "relaxed_in": "r²SCAN", "starting_structure": "a calculated one from the Open Quantum Materials Database"}, "values": {"magnetic_order": "antiferromagnetic", "kind_of_order_is_decided_in_this_method": true, "net_moment_μB_per_formula_unit": 0.0, "site_moments_μB": {"Mn": [3.93, -3.93], "Rh": [0.38, -0.38, 0.19, -0.19], "Pt": [0.23, -0.23, 0.11, -0.11]}, "with_spin_orbit": {"sizes_of_spin_moments_μB": {"Mn": 3.92, "Rh": {"from": 0.19, "to": 0.37}, "Pt": {"from": 0.11, "to": 0.22}}}, "without_it_on_the_same_k_points": {"sizes_of_spin_moments_μB": {"Mn": 3.93, "Rh": {"from": 0.19, "to": 0.37}, "Pt": {"from": 0.11, "to": 0.23}}}, "list_of_orders": [{"order": "the ground state's order (spins opposed in 1/4 of the Mn–Mn pairs at 4.30 Å and half at 6.07 Å)", "energy_meV_per_magnetic_atom": -4.6}, {"order": "parallel spins", "energy_meV_per_magnetic_atom": 0}, {"order": "spins opposed in half of the Mn–Mn pairs at 4.30 Å and all at 6.07 Å", "energy_meV_per_magnetic_atom": 7.6}, {"order": "spins opposed in 1/3 of the Mn–Mn pairs at 4.30 Å and 1/3 at 6.07 Å", "energy_meV_per_magnetic_atom": 18.9}]}, "ground_state": {"method": "r²SCAN", "program": "dft", "energy_above_hull_meV_per_atom": 14}, "notes_on_the_results": {"notes": ["By their coarse meshes of k-points, the list's energies can be several meV off.", "Spins are opposed in 1/4 of the Mn–Mn pairs at 4.29 Å and in half at 6.07 Å. The spins form (111) layers 3.5 Å apart, two up and two down.", "This is the lowest state found from seven collinear starts. The list's distances and energies, per Mn, are from rougher runs with fewer k-points, on the structure relaxed from parallel spins. With the two compared states relaxed and with the full k-points, this state lies 7.2 meV per Mn below parallel spins. The list leaves out further states, from +56 up.", "In its magnetic order, a distortion shifts atoms by up to 0.02 Å, which is averaged out in the structure that is given."]}}